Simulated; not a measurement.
{"formula": "Rb2HgO2", "space_group": "I4/mmm", "property": "phonon spectrum", "method": {"name": "harmonic phonons by finite displacements in r²SCAN", "program": "The DFT code for the forces and phonopy 4.13 for the interpolation, with our own scripts for the force constants and sums", "known_error": "In our tests of r²SCAN on insulators without moments, the highest optical frequency at Γ, without any longitudinal shift, was typically 1.3% from the measured one (91 crystals) and the entropy at 298 K 1.2% (62), with nine in ten within about 6 and 4%, but one soft polar mode was 30% too low."}, "notes": ["The force constants are from frozen waves at 10 distinct wavevectors, on a superlattice that is at least 11 Å across.", "The LO–TO splitting is from Born charges and ε∞ found by perturbation theory with r²SCAN.", "The optical frequencies at Γ are without the shift of the longitudinal modes.", "The sums over the modes are given whether or not the crystal survives to each temperature, and leave out anharmonicity and thermal expansion.", "An instability between the calculated wavevectors could be missed, as could a weak one to a uniform strain.", "The Debye temperature is that of a Debye spectrum with the same mean frequency, and can lie far from the usual one, which rests on the sound waves.", "The dispersion's lines are in the reciprocal axes of the conventional cell, and run from Γ up to the wave that doubles the primitive cell. A point with * is interpolated, which is least sure for the lowest branches, and can make a real mode imaginary. At ζ = 0 the longitudinal modes have their shift for that direction.", "Wavevectors q are in the reciprocal axes of the conventional cell.", "The values leave out spin–orbit coupling.", "The remaining notes are on the crystal's structure and ground state.", "The gap in r²SCAN is typically 20 to 30% too narrow, by our tests."], "values": {"has_imaginary_modes": false, "highest_frequency_cm-1": 689, "optical_frequencies_at_gamma_cm-1": [59, 59, 75, 75, 101, 105, 143, 143, 220, 220, 616, 616], "highest_longitudinal_frequency_at_gamma_cm-1": 689, "frequencies_at_zone_boundary_cm-1": {"q = (0, 0, 1)": [31, 31, 32, 32, 74, 85, 85, 99, 102, 142, 142, 220, 220, 625, 680], "q = (1/2, 1/2, 0)": [38, 48, 49, 74, 85, 85, 91, 104, 106, 166, 169, 236, 238, 603, 617], "q = (1/2, 0, 1/2)": [41, 53, 65, 72, 72, 76, 80, 111, 112, 147, 224, 227, 274, 609, 620]}, "dispersion_cm-1": {"(ζ, 0, 0)": {"ζ = 0": [0, 0, 0, 59, 59, 75, 89, 101, 105, 143, 143, 220, 281, 616, 616], "ζ = 1/4*": [24, 35, 44, 69, 73, 80, 85, 105, 106, 145, 184, 222, 281, 612, 614], "ζ = 1/2": [51, 53, 53, 72, 72, 77, 81, 110, 113, 146, 223, 227, 275, 609, 619], "ζ = 3/4*": [43, 48, 51, 60, 75, 81, 83, 95, 104, 144, 194, 225, 249, 612, 651], "ζ = 1": [31, 31, 32, 32, 74, 85, 85, 99, 102, 142, 142, 220, 220, 625, 680]}, "(ζ, ζ, 0)": {"ζ = 0": [0, 0, 0, 59, 59, 75, 89, 101, 105, 143, 143, 220, 281, 616, 616], "ζ = 1/8*": [16, 18, 38, 69, 71, 77, 86, 102, 103, 147, 163, 223, 278, 614, 615], "ζ = 1/4": [30, 32, 54, 73, 80, 86, 87, 104, 105, 156, 187, 229, 267, 609, 613], "ζ = 3/8*": [37, 43, 52, 73, 84, 87, 98, 100, 106, 165, 179, 234, 248, 605, 615], "ζ = 1/2": [38, 48, 49, 74, 85, 85, 91, 104, 106, 166, 169, 236, 238, 603, 617]}, "(0, 0, ζ)": {"ζ = 0": [0, 0, 0, 59, 59, 75, 75, 101, 131, 143, 143, 220, 220, 616, 689], "ζ = 1/4*": [7, 7, 22, 55, 55, 78, 78, 101, 128, 143, 143, 220, 220, 617, 688], "ζ = 1/2": [15, 15, 44, 48, 48, 81, 81, 100, 121, 142, 142, 220, 220, 620, 685], "ζ = 3/4*": [23, 23, 40, 40, 64, 84, 84, 99, 110, 142, 142, 220, 220, 623, 682], "ζ = 1": [31, 31, 32, 32, 74, 85, 85, 99, 102, 142, 142, 220, 220, 625, 680]}}, "density_of_states": {"bin_width_cm-1": 40, "percent_of_modes": [6, 30, 24, 6, 5, 9, 6, 0, 0, 0, 0, 0, 0, 0, 0, 12, 1, 0]}, "mean_frequency_cm-1": 182, "mean_frequency_by_element_cm-1": {"Rb": 84, "Hg": 85, "O": 328}, "debye_temperature_of_the_mean_frequency_K": 348, "widest_gap_cm-1": 322, "branch_groups": [{"branches": 9, "range_cm-1": [0, 131], "kinetic_energy_percent": {"Rb": 65, "Hg": 31}}, {"branches": 4, "range_cm-1": [142, 281], "kinetic_energy_percent": {"O": 95}}, {"branches": 2, "range_cm-1": [603, 689], "kinetic_energy_percent": {"O": 94}}], "zero_point_energy_meV_per_atom": 33.8, "vibrational_free_energy_meV_per_atom": {"50 K": 32, "100 K": 26, "200 K": 0, "298 K": -36, "600 K": -188, "1000 K": -447}, "vibrational_entropy_J_per_K_mol_atoms": {"50 K": 7.7, "100 K": 17.5, "200 K": 30.7, "298 K": 39.4, "600 K": 55.9, "1000 K": 68.4}, "isochoric_heat_capacity_J_per_K_mol_atoms": {"50 K": 11.2, "100 K": 17.0, "200 K": 20.9, "298 K": 22.6, "600 K": 24.2, "1000 K": 24.7}, "isochoric_specific_heat_at_298_K_J_per_g_K": 0.28, "mean_on_site_force_constant_N_per_m": {"Rb": 39, "Hg": 254, "O": 139}, "rms_displacement_along_one_axis_at_298_K_Å": {"Rb": 0.139, "Hg": 0.132, "O": 0.148}, "rms_displacement_along_one_axis_at_0_K_Å": {"Rb": 0.051, "Hg": 0.04, "O": 0.071}, "rms_displacement_by_axis_at_298_K_Å": {"Rb": {"c": 0.138, "perpendicular to c": 0.14}, "Hg": {"c": 0.124, "perpendicular to c": 0.135}, "O": {"c": 0.129, "perpendicular to c": 0.156}}}, "structure": {"cell": {"a": 4.135, "c": 14.246}, "sites": [["Rb", "4e", 0, 0, 0.3328], ["Hg", "2a", 0, 0, 0], ["O", "4e", 0, 0, 0.1381]], "relaxed_in": "r²SCAN", "starting_structure": "a measured one from the Crystallography Open Database"}, "ground_state": {"method": "r²SCAN", "program": "dft", "energy_above_hull_meV_per_atom": 0, "magnetic_order": "none"}, "notes_on_the_results": {"notes": ["The zone's boundary is listed only where a wave doubles the cell. The softest mode there has 83% of its kinetic energy on Rb and 17% on O, and moves the atoms mostly perpendicular to c."]}, "run_times": {"this_property": ["r²SCAN single point, 19 runs: from 9 s (5 atoms, 256 k-points) to 33 s (10 atoms, 128 k-points) on 4 vCPUs (AMD EPYC), summing to 8.0 min.", "r²SCAN single point, 19 runs (20 atoms, 64 k-points): 16 to 21 s each on 16 vCPUs (AMD EPYC), summing to 5.6 min.", "r²SCAN DFPT permittivity and Born charges with their ground state (5 atoms, 147 k-points, further k-points of its own for the field's response): 15 s on 4 vCPUs (AMD EPYC).", "phonopy, phonon spectrum and thermal properties from given force constants (5 atoms): 2 s on 4 vCPUs (AMD EPYC).", "phonopy, phonon density of states from given force constants (5 atoms): 2 s on 4 vCPUs (AMD EPYC).", "phonopy, phonon dispersion from given force constants (5 atoms): 2 s on 4 vCPUs (AMD EPYC).", "Together these used 2.1 vCPU-hours."]}}